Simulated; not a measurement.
{"series": "Scattering at the faces of Cu (fcc), with a thin quenched layer of Cu2O", "what_changes": "the face", "about": "These values are gathered from the members' own records, and the series may have further members that aren't given here. A pair of members is compared in the methods that have both. The methods disagree on it if two put it in opposite orders, each by more than any stated margin, and it's otherwise too close to tell if one is within that margin. Signs are counted likewise. A percentage is null where the mean size is within the margin. Agreement between methods doesn't show that they're right.", "quantities": [{"quantity": "drift_lost", "methods_and_checks": ["Plane-wave PAW DFT in the DFT code gave the probabilities with which the face reflects each Bloch state at the Fermi level of a half-infinite crystal into each other one. Boltzmann's equation then gave what that costs a current along the face, with the crystal's own band velocities and one mean free path for all states. Nothing is fitted. Structures were relaxed in r²SCAN (with rVV10 under a sheet), in cells about 1 nm wide, but for steps and ordered layers. A learned potential first relaxed any defects and roughness, and annealed or melted any cover that was laid at random, which may have ordered. All methods share those structures. Faces and their endings were chosen by their geometry, and not by their energies. drift_lost is 0 for a face that keeps every electron's velocity along it, and 1 for a diffuse one, and it passes 1 where electrons are turned back. One minus it is the specularity that gives a thick film the same resistivity under Fuchs' boundary condition on this crystal's own Fermi surface. That isn't the one that the free-electron formula would fit, nor the share that keeps its wavevector. The added resistivity times the thickness is for one such face on a film that is much thicker than the mean free path, and doesn't depend on that path. Both are means over the current's directions in the face, unless one is named. A point defect's cross-section is the rise in drift_lost over the flat bare face's, times the area for each defect. The atoms are frozen. Left out are roughness on scales beyond the cell, any conduction by surface states or by a covering layer itself, collisions while an electron lingers at the face, and a thin film's own quantised bands. This method missed its lab check. The main method differed from 14 measured rises in resistivity of thin single-crystal films, of 6 elemental metals, by a factor of 1.8 on average (all too low), with a guessed roughness or cover and the other face diffuse. In the one magnet it was over fourfold too low. It differed from 12 measured effects of covering or roughening a face by a factor of 2.0 on average, and on differences between one metal's covers did hardly better than predicting none. Nearly all of those measurements are from one laboratory. No compound has a firm check. Earlier calculations of scattering at faces missed too. For adsorbates in eight small cells, a cutoff of 570 eV, a thicker slab and a denser self-consistent mesh each moved drift_lost by at most 1.5%, four times the summed k-points by at most 3% (but one bare face's by 7%), and a deeper and finer relaxation by at most 6%. Cells 1.5 times as wide moved it by at most 3% for four rough faces and by +13% for an oxidised one, and raised four lone adsorbates' cross-sections by 0 to 23%. A smearing of 0.2 eV can itself change a face's reflections. Quantum wave packets, in tight-binding models fitted to DFT, were run on wide unrelaxed films 4 to 10 nm thick, with a lifetime of 15 fs. Their rise over the bulk's resistivity was the following multiple of this model's for the same finite film: 1.07 to 1.4 for rough Cu(111) and Cu(100), 1.4 to 1.6 for rough Rh(111), 1.6 to 2.4 for rough Mo(100), 0.8 to 0.9 for flat Cu(111), 1.2 to 1.3 for flat Rh(111), and 1.6 to 1.9 for flat Mo(100). On flat Cu(100) they gave a rise of 2 to 4%, where this model gives under 0.5%."], "members": [{"member": "Cu(111)", "note": "Its two samples' drift_lost differs by 0.07.", "r²SCAN": 0.637, "PBEsol": 0.638, "LAK": 0.641}, {"member": "Cu(100)", "r²SCAN": 0.765, "PBEsol": 0.758, "LAK": 0.772}, {"member": "Cu(110)", "note": "Sample 2 of the layer is at least partly crystalline: in its most ordered slice of 16 heavy atoms, the strongest Bragg peak off the normal is 0.80 of the way from that of random places to a lattice's. Its two samples' drift_lost differs by 0.06.", "r²SCAN": 0.632, "PBEsol": 0.626, "LAK": 0.635}], "agreement": {"margin": 0.02, "all methods": {"on_each_member's_sign": {"agree": 3, "disagree": 0}, "on_each_pair's_order": {"agree": 2, "disagree": 0, "too_close_to_tell": 1}}, "PBEsol against r²SCAN": {"on_each_member's_sign": {"agree": 3, "disagree": 0}, "on_each_pair's_order": {"agree": 2, "disagree": 0, "too_close_to_tell": 1}, "mean_difference": -0.004, "mean_absolute_difference_as_percent_of_the_mean_size": 0.7, "mean_absolute_difference_in_changes_between_members_as_percent_of_their_mean_size": 6.0}, "LAK against r²SCAN": {"on_each_member's_sign": {"agree": 3, "disagree": 0}, "on_each_pair's_order": {"agree": 2, "disagree": 0, "too_close_to_tell": 1}, "mean_difference": 0.00467, "mean_absolute_difference_as_percent_of_the_mean_size": 0.7, "mean_absolute_difference_in_changes_between_members_as_percent_of_their_mean_size": 3.0}}}, {"quantity": "one face's added resistivity times the film's thickness, in µΩ cm nm", "methods_and_checks": ["Plane-wave PAW DFT in the DFT code gave the probabilities with which the face reflects each Bloch state at the Fermi level of a half-infinite crystal into each other one. Boltzmann's equation then gave what that costs a current along the face, with the crystal's own band velocities and one mean free path for all states. Nothing is fitted. Structures were relaxed in r²SCAN (with rVV10 under a sheet), in cells about 1 nm wide, but for steps and ordered layers. A learned potential first relaxed any defects and roughness, and annealed or melted any cover that was laid at random, which may have ordered. All methods share those structures. Faces and their endings were chosen by their geometry, and not by their energies. drift_lost is 0 for a face that keeps every electron's velocity along it, and 1 for a diffuse one, and it passes 1 where electrons are turned back. One minus it is the specularity that gives a thick film the same resistivity under Fuchs' boundary condition on this crystal's own Fermi surface. That isn't the one that the free-electron formula would fit, nor the share that keeps its wavevector. The added resistivity times the thickness is for one such face on a film that is much thicker than the mean free path, and doesn't depend on that path. Both are means over the current's directions in the face, unless one is named. A point defect's cross-section is the rise in drift_lost over the flat bare face's, times the area for each defect. The atoms are frozen. Left out are roughness on scales beyond the cell, any conduction by surface states or by a covering layer itself, collisions while an electron lingers at the face, and a thin film's own quantised bands. This method missed its lab check. The main method differed from 14 measured rises in resistivity of thin single-crystal films, of 6 elemental metals, by a factor of 1.8 on average (all too low), with a guessed roughness or cover and the other face diffuse. In the one magnet it was over fourfold too low. It differed from 12 measured effects of covering or roughening a face by a factor of 2.0 on average, and on differences between one metal's covers did hardly better than predicting none. Nearly all of those measurements are from one laboratory. No compound has a firm check. Earlier calculations of scattering at faces missed too. For adsorbates in eight small cells, a cutoff of 570 eV, a thicker slab and a denser self-consistent mesh each moved drift_lost by at most 1.5%, four times the summed k-points by at most 3% (but one bare face's by 7%), and a deeper and finer relaxation by at most 6%. Cells 1.5 times as wide moved it by at most 3% for four rough faces and by +13% for an oxidised one, and raised four lone adsorbates' cross-sections by 0 to 23%. A smearing of 0.2 eV can itself change a face's reflections. Quantum wave packets, in tight-binding models fitted to DFT, were run on wide unrelaxed films 4 to 10 nm thick, with a lifetime of 15 fs. Their rise over the bulk's resistivity was the following multiple of this model's for the same finite film: 1.07 to 1.4 for rough Cu(111) and Cu(100), 1.4 to 1.6 for rough Rh(111), 1.6 to 2.4 for rough Mo(100), 0.8 to 0.9 for flat Cu(111), 1.2 to 1.3 for flat Rh(111), and 1.6 to 1.9 for flat Mo(100). On flat Cu(100) they gave a rise of 2 to 4%, where this model gives under 0.5%."], "members": [{"member": "Cu(111)", "note": "Its two samples' drift_lost differs by 0.07.", "r²SCAN": 7.43, "PBEsol": 7.38, "LAK": 7.52}, {"member": "Cu(100)", "r²SCAN": 8.73, "PBEsol": 8.7, "LAK": 8.8}, {"member": "Cu(110)", "note": "Sample 2 of the layer is at least partly crystalline: in its most ordered slice of 16 heavy atoms, the strongest Bragg peak off the normal is 0.80 of the way from that of random places to a lattice's. Its two samples' drift_lost differs by 0.06.", "r²SCAN": 8.32, "PBEsol": 8.2, "LAK": 8.37}], "agreement": {"margin": 0.3, "all methods": {"on_each_member's_sign": {"agree": 3, "disagree": 0}, "on_each_pair's_order": {"agree": 3, "disagree": 0}}, "PBEsol against r²SCAN": {"on_each_member's_sign": {"agree": 3, "disagree": 0}, "on_each_pair's_order": {"agree": 3, "disagree": 0}, "mean_difference": -0.0667, "mean_absolute_difference_as_percent_of_the_mean_size": 0.8, "mean_absolute_difference_in_changes_between_members_as_percent_of_their_mean_size": 6.9}, "LAK against r²SCAN": {"on_each_member's_sign": {"agree": 3, "disagree": 0}, "on_each_pair's_order": {"agree": 3, "disagree": 0}, "mean_difference": 0.07, "mean_absolute_difference_as_percent_of_the_mean_size": 0.9, "mean_absolute_difference_in_changes_between_members_as_percent_of_their_mean_size": 3.1}}}]}